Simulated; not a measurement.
{"property": "capture of carriers at a defect's level", "host": "bixbyite In₂O₃", "formula": "In2O3", "space_group": "Ia-3", "defect": "Mg on a site of In", "symbol": "Mg_In", "level": "(+1/0)", "lies_on": "site 2 of In's 2 kinds (6 O at a mean 2.19 Å in the crystal)", "series": ["Capture at the levels of Mg_In in bixbyite In₂O₃", "Capture at the (+1/0) level of Mg_In in bixbyite In₂O₃, alone and with a neighbouring defect", "Capture at the (+1/0) level of defects on a site of In in bixbyite In₂O₃", "Capture at the (+1/0) level of Mg on a cation's site, in several hosts"], "method": "Every value is calculated by DFT, and not measured, in our plane-wave PAW DFT code. Each is under its method's name: the screened hybrid HSE06; DD-r²SCAN, which is r²SCAN with a share of 1/ε∞ = 0.232 of unscreened exact exchange; the middle-range hybrid HISS; or plain r²SCAN, whose gap is too narrow. The cell has 160 sites, on r²SCAN's lattice, with one mean-value k-point and smooth cutoffs centred on 510 eV (HSE06 and HISS) and 540 eV (DD-r²SCAN and r²SCAN). Each charge's start came from a search of many sites, shapes and spins in r²SCAN and HSE06, on an earlier build. HSE06 relaxed those starts. To find two states that a downhill path joins, one charge's structure is then given the other charge and relaxed. Each method relaxed both states at those spins, and followed each along the line through the minima, with closed shells kept unpolarised. Lower electronic states were searched for at both minima's structures, and not at the other points. The points take a looser SCF tolerance than the default, which moved a test's energy by under 0.2 meV. Where the carrier leaves its orbital on the defect, the difference of the two curves is extended as a straight line. Levels have Kumagai and Oba's correction (Phys. Rev. B 89, 195205), and count from that method's own band edges. The ions beyond the cell are added, as a second vibration that a point charge displaces, to the relaxation energies, Huang–Rhys factors, light, barriers and cross-sections. Cross-sections follow Alkauskas, Yan and Van de Walle (Phys. Rev. B 90, 075202), on each method's anharmonic curves. All take HSE06's electron–phonon coupling with the bands within 26 meV of the edge, uncorrected for the cell's charge, and a point charge's Sommerfeld factor at HSE06's harmonic mean mass. That analysis is by our own code. There is no spin–orbit coupling, dispersion term, vibrational entropy or narrowing of the gap by vibrations.", "lab_check": {"result": "This kind missed most of the marks that were set before it was compared with measurements. Only its levels passed. The figures are HSE06's, mostly for Si, Ge and GaN, and no gate oxide or silicon nitride was checked.", "levels": "Passed in HSE06 and DD-r²SCAN, and missed in the other two. 55 of 57 were found, and missed by 0.13 eV on average (10% of the gap), and by up to 0.67. DD-r²SCAN's missed by 0.13, HISS's by 0.18 and r²SCAN's by 0.28. Differences within a host missed by 0.14 eV, which is 90% of their mean size, though those over 0.2 eV had the right sign in 93% of pairs. The only three in oxides (Ga₂O₃ and ZnO) were all about 0.4 eV too shallow (34 to 71% of their depth). HSE06's gaps of GaN and AlN are 8% too narrow, and the other hybrids' 5 to 16% too wide. Oxides' gaps may be further off.", "relaxation_energies": "Missed. 20 were too large by 0.17 eV on average (53% of the measured mean), as an offset and not a factor, and the other hybrids' were larger still. In GaN about 0.07 eV of that comes from how the measured ones are defined. Changes within a host were good to 28%, and those over 0.1 eV had the right sign in 96% of pairs. Ten phonon energies were 37% too low, largely as they leave out the ions beyond the cell.", "light": "Missed. All 16 energies were too low, by 0.45 eV on average (17%; DD-r²SCAN's missed by 12% and HISS's by 11%) and by up to 1.3 in ZnO, though changes over 0.2 eV within a host all had the right sign. Ten widths in GaN were within 11% on average, but their order was unreliable.", "cross_sections": "Missed badly. 30 of 44 got a value. The 16 that release under three times their relaxation energy were off by a median factor of 10, and by up to 10⁵. The other 14 were off by a median factor of about 6,000, and by up to 10¹⁰ or more, nearly all too low, as were all 7 at attractive centres.", "barriers": "Missed. The cross-sections' own had a value for only 11, which missed by 0.02 eV on average, or as much as their size. Of the 16 classical barriers on the curves, 8 were under 0.1 eV, and the rest were 0.12 to 2.3 eV. So a high barrier or a small cross-section here doesn't show that the real capture is slow."}, "known_error": "A random sample, of 69 levels of 25 defects, was repeated in HSE06 in a cell about twice as large, at one k-point. In gaps over 2 eV the levels moved by 0.3% of the gap on average, the relaxation energies by 1.5% of their mean and the barriers by 5% of theirs. In narrower gaps those were 1.3%, 7% and 27%, the last mostly in a few cases. Cross-sections typically moved under twofold, but at worst by over 10⁵ (in Ge). By the later, fuller set of those repeats, about one in nine distances between the minima, and one in seven Huang–Rhys factors, moved by 10% or more. Searching 26 crossings in all coordinates changed their barriers by about 20% of their mean, and lowered 5 by over 0.1 eV. In a small cell, VASP's HSE06 repeated 172 sums of the two relaxation energies to 0.3% of their mean in the wider gaps, and to 0.5% in the narrower. In one more it ended in another electronic state, and was 55% higher. A barrier that rests on an extended curve is rough. Searching 61 defects again, with three times the random moves, found a lower state at 7 of their 183 stable charges (4%).", "definitions": "Q is the mass-weighted distance along the straight line from the higher charge's minimum (x = 0) to the lower's (x = 1). A charge's relaxation energy is its energy at the other's structure above its own minimum. Its phonon energy is from the cell's curvature along Q about that minimum, and its Huang–Rhys factor counts the phonons in its relaxation. A barrier on the curves is the least classical energy at which the two states meet, with the carrier at its band's edge. Tunnelling or a crossing off the line can make a real activation energy far lower, and a repulsive centre's field adds to it. Marcus's is (released − λ)²/4λ, for the mean relaxation energy λ, where the two are within twofold. A capture is inverted if it releases more than the final charge's relaxation energy. Light's energies are vertical ones, between the level and that band's edge. They're given where they lie in the gap and both charges keep the carrier on the defect, and don't show that it glows. A width is at half height, for a Gaussian. It takes one vibration along the line for all those in the cell, and so is narrower than they would give wherever soft and stiff ones both take part. A cross-section is for direct capture by many phonons alone, into one final structure, and is the coefficient over √(3kT/m), with the density-of-states mass. It leaves out capture through excited or hydrogen-like states, other vibrations, Auger capture and light, so a real one can be far larger. The carrier is taken to be in its band, though many oxides trap holes by themselves. A host's atom between the sites, with an empty site beside it, has sometimes just swung aside by about 1 Å, with its bonds whole. A small v is a vacancy.", "notes_with_values_in_HSE06_unless_they_name_another_method": ["In this host HSE06 traps a hole with no defect, about 0.12 eV from its band's edge. So a defect binds one only by as much as its level is deeper than that.", "Some of these results are doubtful; see the notes after them."], "band_gap_eV": {"HSE06": 2.6, "DD-r²SCAN": 3.52, "HISS": 3.55, "r²SCAN": 1.67}, "level_above_valence_band_eV": {"HSE06": 0.36, "DD-r²SCAN": 0.9, "HISS": 0.84, "r²SCAN": -0.06}, "distance_between_the_minima_u½Å": {"HSE06": 3.57, "DD-r²SCAN": 5.08, "HISS": 5.51, "r²SCAN": 0.66}, "longest_move_of_an_atom_Å": {"HSE06": 0.24, "DD-r²SCAN": 0.27, "HISS": 0.29, "r²SCAN": 0.03}, "part_of_each_relaxation_energy_from_ions_beyond_the_cell_eV": 0.22, "states": [{"charge": 1, "net_spin_μB": 2, "structure_in_HSE06": "One Mg lies on a 6-fold site of In, with 6 O at 2.06 to 2.20 Å.", "relaxation_is_a_rough_one_from_an_extended_curve_in": "HSE06, DD-r²SCAN and r²SCAN", "relaxation_energy_eV": {"HSE06": 0.7, "DD-r²SCAN": 0.98, "r²SCAN": 0.26}, "phonon_energy_meV": {"HSE06": 22, "DD-r²SCAN": 25, "r²SCAN": 27}, "Huang_Rhys_factor": {"HSE06": 25.0, "DD-r²SCAN": 34.0, "r²SCAN": 4.7}}, {"charge": 0, "net_spin_μB": 1, "structure_in_HSE06": "One Mg lies on a 6-fold site of In, with 6 O at 2.09 to 2.18 Å.", "relaxation_energy_eV": {"HSE06": 1.22, "DD-r²SCAN": 1.38, "HISS": 1.5, "r²SCAN": 0.29}, "phonon_energy_meV": {"HSE06": 29, "DD-r²SCAN": 29, "r²SCAN": 37}, "Huang_Rhys_factor": {"HSE06": 38.0, "DD-r²SCAN": 43.0, "r²SCAN": 5.1}}], "electron_capture": {"reaction": "Mg_In(+1) + e⁻ → Mg_In(0)", "centre": "attractive", "energy_released_eV": {"HSE06": 2.25, "DD-r²SCAN": 2.62, "HISS": 2.7, "r²SCAN": 1.72}, "barrier_rests_on_an_extended_curve_in": "HSE06 and r²SCAN", "Marcus's_barrier_eV": {"HSE06": 0.43, "DD-r²SCAN": 0.45, "r²SCAN": 1.87}, "emitted_light_eV": {"HSE06": 1.03, "DD-r²SCAN": 1.25, "HISS": 1.2, "r²SCAN": 1.43}, "its_width_at_0_K_eV": {"HSE06": 0.48, "DD-r²SCAN": 0.41, "r²SCAN": 0.33}, "doubts_on_the_cross_section": "An attractive centre often captures much faster through its hydrogen-like states.", "direct_multiphonon_cross_section_at_300_K_cm²": {"HSE06": 4.5e-18, "DD-r²SCAN": 7.7e-21, "r²SCAN": "under 1e-24"}, "its_range_among_the_hybrids_in_decades": 2.8, "in_HSE06": {"coupling_eV_per_u½Å": 0.014, "coupling_taken_at": "Mg_In(+1)", "Sommerfeld_factor_at_300_K": 7.3, "coefficient_at_300_K_cm³_per_s": 1.1e-10, "cross_section_cm²": {"150 K": 7.1e-19, "450 K": 1.5e-17}, "its_activation_energy_near_300_K_eV": 0.08}}, "hole_capture": {"reaction": "Mg_In(0) + h⁺ → Mg_In(+1)", "centre": "neutral", "energy_released_eV": {"HSE06": 0.36, "DD-r²SCAN": 0.9, "HISS": 0.84, "r²SCAN": -0.06}, "barrier_rests_on_an_extended_curve_in": "HSE06, DD-r²SCAN and r²SCAN", "barrier_on_the_curves_eV": {"HSE06": 0.06, "DD-r²SCAN": 0.0}, "Marcus's_barrier_eV": {"HSE06": 0.09, "DD-r²SCAN": 0.02, "r²SCAN": 0.1}, "absorbed_light_that_frees_the_carrier_eV": {"HSE06": 1.58, "DD-r²SCAN": 2.27, "HISS": 2.34, "r²SCAN": 0.24}, "doubts_on_the_cross_section": "A value over 8.5e-15 cm² passes what s-wave scattering allows at 300 K, so it only shows that the capture is very fast.", "direct_multiphonon_cross_section_at_300_K_cm²": {"HSE06": 2.1e-15, "DD-r²SCAN": 3.7e-14, "r²SCAN": 1.4e-17}, "its_range_among_the_hybrids_in_decades": 1.2, "in_HSE06": {"coupling_eV_per_u½Å": 0.014, "coupling_taken_at": "Mg_In(+1)", "Sommerfeld_factor_at_300_K": 1.0, "coefficient_at_300_K_cm³_per_s": 1.1e-08, "cross_section_cm²": {"150 K": 1.5e-15, "450 K": 2.6e-15}, "its_activation_energy_near_300_K_eV": 0.01}}, "agreement_between_methods": {"the_level_lies": {"in the gap's lower half": "HSE06, DD-r²SCAN and HISS", "outside the gap": "r²SCAN"}, "the_lower_barrier_on_the_curves_is": {"the hole's": "HSE06, DD-r²SCAN and r²SCAN"}, "the_electron's_capture_is": {"inverted": "HSE06, DD-r²SCAN and r²SCAN"}, "the_hole's_capture_is": {"not inverted": "HSE06, DD-r²SCAN and r²SCAN"}, "range_of_λ_among_the_hybrids_as_percent_of_its_mean": 20}, "atoms_in_HSE06": {"orbital_that_takes_the_carrier": "By Löwdin's projections at x = 0.5 and one k-point, which can make like atoms differ, it has 56% on O6 (mostly p), 10% on O4 (mostly p) and 6% on O7 (mostly p), and 4% on the half of the atoms that is furthest from the defect.", "bonds_and_near_distances_that_change_most_Å_from_+1_to_0": ["In4–O6 2.531 → 2.185", "In1–O2 2.317 → 2.568", "O1–O6 3.08 → 3.28", "In3–O1 2.606 → 2.423", "In2–O6 2.301 → 2.152", "O3–Mg1 2.083 → 2.177", "In1–O4 2.205 → 2.127"], "columns": "atom | place at x = 0, in Å from the defect's middle | move to x = 1, in Å | moments at x = 0 and 1, in μB | Bader charges likewise", "nearest_atoms": ["Mg1 | 0.00 0.00 0.00 | -0.12 0.05 0.06 | 0.01 0.00 | 1.76 1.76", "O1 | -0.96 -1.67 -0.74 | -0.09 0.03 -0.03 | 0.66 0.34 | -0.97 -1.19", "O2 | 0.91 -1.62 0.93 | -0.14 -0.04 -0.08 | 0.22 0.55 | -1.26 -1.04", "O3 | 1.47 0.74 -1.28 | 0.00 0.00 0.01 | 0.00 0.00 | -1.37 -1.36", "O4 | 0.98 1.14 1.46 | 0.11 -0.03 0.01 | 0.08 0.01 | -1.33 -1.36", "O5 | -1.30 1.09 -1.34 | 0.01 0.05 0.00 | 0.03 0.01 | -1.34 -1.36", "O6 | -1.70 0.52 1.30 | 0.03 0.21 0.11 | 0.75 0.00 | -0.88 -1.36", "In1 | 2.38 -0.38 2.23 | 0.07 0.05 0.04 | 0.01 0.01 | 1.97 1.95", "In2 | -2.63 2.17 0.00 | 0.01 -0.04 0.08 | 0.00 0.00 | 1.97 1.97", "In3 | -2.67 -0.32 -2.17 | 0.06 -0.04 0.07 | 0.01 0.01 | 1.95 1.96", "In4 | -0.37 2.21 2.65 | -0.07 -0.10 -0.06 | 0.01 0.00 | 1.95 1.97", "O7 | -3.56 -1.48 1.40 | -0.04 -0.05 0.01 | 0.07 0.00 | -1.29 -1.31"]}, "curves_in_HSE06": {"columns": "x | Q in u½Å | the cell's energy in eV above its own minimum, of Mg_In(+1) | of Mg_In(0). Brackets mark a point that the curve leaves out, as one charge's electrons are changing their state there or before it, and a dash one that wasn't obtained.", "points": ["-1.60 | -5.71 | 2.628 | –", "-1.22 | -4.35 | 1.423 | –", "-0.84 | -3.00 | 0.627 | –", "-0.47 | -1.68 | 0.182 | (1.579)", "0.00 | 0.00 | 0.000 | 0.998", "0.25 | 0.89 | 0.041 | 0.589", "0.50 | 1.78 | 0.148 | 0.277", "0.75 | 2.67 | 0.281 | 0.074", "1.00 | 3.57 | (0.374) | 0.000", "1.35 | 4.82 | (0.574) | 0.173", "1.64 | 5.85 | – | 0.634", "1.92 | 6.85 | – | 1.437", "2.19 | 7.81 | – | 2.644"]}, "host_crystal": {"primitive_cell_Å": ["5.0785 5.0785 5.0785", "5.0785 -5.0785 -5.0785", "-5.0785 5.0785 -5.0785"], "supercell_matrix": [[-1, 1, 0], [-1, -1, -2], [-1, -2, -1]], "nearest_image_Å": 14.4, "means_over_directions_in_r²SCAN": {"optical_permittivity": 4.31, "static_permittivity": 10.5, "mean_longitudinal_optical_phonon_meV": 70}, "masses_of_one_band_and_valley_in_HSE06": {"electron": {"density_of_states": 0.22, "harmonic_mean": 0.22}, "hole": {"density_of_states": 5.0, "harmonic_mean": 4.4}}}, "notes_on_the_results": {"notes_with_values_in_HSE06_unless_they_name_another_method": ["The search for starts, in HSE06 or r²SCAN, met a state well under its own lowest Mg_In(+1), at this charge or another, in which the host had rearranged further or another defect had formed. That state wasn't taken as a start.", "The search for starts, in HSE06 or r²SCAN, met a state well under its own lowest Mg_In(0), at this charge or another, in which the host had rearranged further or another defect had formed. That state wasn't taken as a start.", "In HISS the two states didn't keep one localised orbital and their own minima along the line, so there are no curves.", "In r²SCAN the level lies outside the gap, so one of the two charges would give up its carrier to a band.", "With no defect, this host traps two holes in HSE06 as an O–O bond, and this level is little deeper than that, if at all. "]}, "run_times": ["HSE06 relaxation and search for lower electronic states in our DFT code, 3 runs (160 atoms): 34 to 59 s each on one H100.", "HSE06 in our DFT code: both charges' relaxations, the points of both curves, and the searches for lower electronic states (160 atoms): 271 s on one H100.", "HSE06 relaxation of the perfect supercell, and band edges in the primitive cell, in our DFT code (160 atoms): 18 s on one H200.", "HSE06 electron–phonon couplings with the band edges in our DFT code (160 atoms): 327 s on one H100.", "DD-r²SCAN in our DFT code: both charges' relaxations, the points of both curves, and the searches for lower electronic states (160 atoms): 474 s on one H100.", "DD-r²SCAN relaxation of the perfect supercell, and band edges in the primitive cell, in our DFT code (160 atoms): 17 s on one H100.", "HISS in our DFT code: both charges' relaxations, the points of both curves, and the searches for lower electronic states (160 atoms): 494 s on one H100.", "HISS relaxation of the perfect supercell, and band edges in the primitive cell, in our DFT code (160 atoms): 38 s on one H200.", "r²SCAN in our DFT code: both charges' relaxations, the points of both curves, and the searches for lower electronic states (160 atoms): 1,289 s on 32 vCPUs (AMD EPYC 9755).", "r²SCAN relaxation of the perfect supercell, and band edges in the primitive cell, in our DFT code (160 atoms): 28 s on 32 vCPUs (AMD EPYC)."]}